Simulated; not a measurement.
{"series": "Responses to fields and strains: Fluorite oxides with 1 La on cation sites and 1 H on anion sites, in a cell of 32 formula units, stress-free", "what_changes": "the host", "about": "These values are gathered from the members' own records, and the series may have further members that aren't given here. A pair of members is compared in the methods that have both. The methods disagree on it if two put it in opposite orders, each by more than any stated margin, and it's otherwise too close to tell if one is within that margin. Signs are counted likewise. A percentage is null where the mean size is within the margin. Agreement between methods doesn't show that they're right.", "quantities": [{"quantity": "the polar phase's mean static permittivity", "methods_and_checks": ["DFT, for one domain at 0 K, from structures that the learned potential PET-MAD proposed. Each functional has its own relaxations. Against measurements, the static permittivity of stress-free cells in r²SCAN+rVV10 had errors of −31 to +145% (8 values) in HfO2 and its alloys and −11 to +27% (6 values) in ZrO2 and its alloys."], "members": [{"member": "Hf0.5Zr0.5O2", "r²SCAN+rVV10": 23.1, "r²SCAN": 23.9, "PBEsol": 24.5, "LDA": 23.0, "HSE06": 23.0}, {"member": "HfO2", "r²SCAN+rVV10": 21.1, "r²SCAN": 21.8, "PBEsol": 22.5, "LDA": 21.3, "HSE06": 21.0}, {"member": "ZrO2", "r²SCAN+rVV10": 25.1, "r²SCAN": 26.0, "PBEsol": 26.5, "LDA": 24.7, "HSE06": 24.9}], "agreement": {"margin": 0.2, "all methods": {"on_each_member's_sign": {"agree": 3, "disagree": 0}, "on_each_pair's_order": {"agree": 3, "disagree": 0}}, "r²SCAN against r²SCAN+rVV10": {"on_each_member's_sign": {"agree": 3, "disagree": 0}, "on_each_pair's_order": {"agree": 3, "disagree": 0}, "mean_difference": 0.8, "mean_absolute_difference_as_percent_of_the_mean_size": 3.5, "mean_absolute_difference_in_changes_between_members_as_percent_of_their_mean_size": 5.0}, "PBEsol against r²SCAN+rVV10": {"on_each_member's_sign": {"agree": 3, "disagree": 0}, "on_each_pair's_order": {"agree": 3, "disagree": 0}, "mean_difference": 1.4, "mean_absolute_difference_as_percent_of_the_mean_size": 6.1, "mean_absolute_difference_in_changes_between_members_as_percent_of_their_mean_size": 0.0}, "LDA against r²SCAN+rVV10": {"on_each_member's_sign": {"agree": 3, "disagree": 0}, "on_each_pair's_order": {"agree": 3, "disagree": 0}, "mean_difference": -0.1, "mean_absolute_difference_as_percent_of_the_mean_size": 1.0, "mean_absolute_difference_in_changes_between_members_as_percent_of_their_mean_size": 15.0}, "HSE06 against r²SCAN+rVV10": {"on_each_member's_sign": {"agree": 3, "disagree": 0}, "on_each_pair's_order": {"agree": 3, "disagree": 0}, "mean_difference": -0.133, "mean_absolute_difference_as_percent_of_the_mean_size": 0.6, "mean_absolute_difference_in_changes_between_members_as_percent_of_their_mean_size": 2.5}}}, {"quantity": "the polar phase's e33, in C/m²", "methods_and_checks": ["DFT, for one domain at 0 K, from structures that the learned potential PET-MAD proposed. Each functional has its own relaxations. Signs are for an axis along the polarisation, as counted from the fluorite structure. This quantity wasn't checked against measurements in HfO2 or ZrO2."], "members": [{"member": "Hf0.5Zr0.5O2", "r²SCAN+rVV10": -1.55, "r²SCAN": -1.39, "PBEsol": -1.46, "LDA": -1.64, "HSE06": -1.35}, {"member": "HfO2", "r²SCAN+rVV10": -1.42, "r²SCAN": -1.3, "PBEsol": -1.36, "LDA": -1.49, "HSE06": -1.32}, {"member": "ZrO2", "r²SCAN+rVV10": -1.66, "r²SCAN": -1.48, "PBEsol": -1.56, "LDA": -1.78, "HSE06": -1.4}], "agreement": {"margin": 0.015, "all methods": {"on_each_member's_sign": {"agree": 3, "disagree": 0}, "on_each_pair's_order": {"agree": 3, "disagree": 0}}, "r²SCAN against r²SCAN+rVV10": {"on_each_member's_sign": {"agree": 3, "disagree": 0}, "on_each_pair's_order": {"agree": 3, "disagree": 0}, "mean_difference": 0.153, "mean_absolute_difference_as_percent_of_the_mean_size": 9.9, "mean_absolute_difference_in_changes_between_members_as_percent_of_their_mean_size": 25.0}, "PBEsol against r²SCAN+rVV10": {"on_each_member's_sign": {"agree": 3, "disagree": 0}, "on_each_pair's_order": {"agree": 3, "disagree": 0}, "mean_difference": 0.0833, "mean_absolute_difference_as_percent_of_the_mean_size": 5.4, "mean_absolute_difference_in_changes_between_members_as_percent_of_their_mean_size": 16.7}, "LDA against r²SCAN+rVV10": {"on_each_member's_sign": {"agree": 3, "disagree": 0}, "on_each_pair's_order": {"agree": 3, "disagree": 0}, "mean_difference": -0.0933, "mean_absolute_difference_as_percent_of_the_mean_size": 6.0, "mean_absolute_difference_in_changes_between_members_as_percent_of_their_mean_size": 20.8}, "HSE06 against r²SCAN+rVV10": {"on_each_member's_sign": {"agree": 3, "disagree": 0}, "on_each_pair's_order": {"agree": 3, "disagree": 0}, "mean_difference": 0.187, "mean_absolute_difference_as_percent_of_the_mean_size": 12.1, "mean_absolute_difference_in_changes_between_members_as_percent_of_their_mean_size": 66.7}}}, {"quantity": "the polar phase's d33 with its plane clamped, in pm/V", "methods_and_checks": ["DFT, for one domain at 0 K, from structures that the learned potential PET-MAD proposed. Each functional has its own relaxations. Signs are for an axis along the polarisation, as counted from the fluorite structure. This quantity wasn't checked against measurements in HfO2 or ZrO2."], "members": [{"member": "Hf0.5Zr0.5O2", "r²SCAN+rVV10": -4.13, "r²SCAN": -3.69, "PBEsol": -4.02, "LDA": -4.39, "HSE06": -3.47}, {"member": "HfO2", "r²SCAN+rVV10": -3.64, "r²SCAN": -3.31, "PBEsol": -3.61, "LDA": -3.83, "HSE06": -3.29}, {"member": "ZrO2", "r²SCAN+rVV10": -4.59, "r²SCAN": -4.03, "PBEsol": -4.42, "LDA": -4.91, "HSE06": -3.66}], "agreement": {"margin": 0.05, "all methods": {"on_each_member's_sign": {"agree": 3, "disagree": 0}, "on_each_pair's_order": {"agree": 3, "disagree": 0}}, "r²SCAN against r²SCAN+rVV10": {"on_each_member's_sign": {"agree": 3, "disagree": 0}, "on_each_pair's_order": {"agree": 3, "disagree": 0}, "mean_difference": 0.443, "mean_absolute_difference_as_percent_of_the_mean_size": 10.8, "mean_absolute_difference_in_changes_between_members_as_percent_of_their_mean_size": 24.2}, "PBEsol against r²SCAN+rVV10": {"on_each_member's_sign": {"agree": 3, "disagree": 0}, "on_each_pair's_order": {"agree": 3, "disagree": 0}, "mean_difference": 0.103, "mean_absolute_difference_as_percent_of_the_mean_size": 2.5, "mean_absolute_difference_in_changes_between_members_as_percent_of_their_mean_size": 14.7}, "LDA against r²SCAN+rVV10": {"on_each_member's_sign": {"agree": 3, "disagree": 0}, "on_each_pair's_order": {"agree": 3, "disagree": 0}, "mean_difference": -0.257, "mean_absolute_difference_as_percent_of_the_mean_size": 6.2, "mean_absolute_difference_in_changes_between_members_as_percent_of_their_mean_size": 13.7}, "HSE06 against r²SCAN+rVV10": {"on_each_member's_sign": {"agree": 3, "disagree": 0}, "on_each_pair's_order": {"agree": 3, "disagree": 0}, "mean_difference": 0.647, "mean_absolute_difference_as_percent_of_the_mean_size": 15.7, "mean_absolute_difference_in_changes_between_members_as_percent_of_their_mean_size": 61.1}}}, {"quantity": "the tetragonal phase's mean static permittivity", "methods_and_checks": ["DFT, for one domain at 0 K, from structures that the learned potential PET-MAD proposed. Each functional has its own relaxations. Against measurements, the static permittivity of stress-free cells in r²SCAN+rVV10 had errors of −31 to +145% (8 values) in HfO2 and its alloys and −11 to +27% (6 values) in ZrO2 and its alloys."], "members": [{"member": "Hf0.5Zr0.5O2", "r²SCAN+rVV10": 57.2, "r²SCAN": 72.7, "PBEsol": 62.6, "LDA": 54.5, "HSE06": 62.5}, {"member": "HfO2", "note": "In r²SCAN+rVV10, r²SCAN, PBEsol and HSE06 the tetragonal cell has distorted with the cell's own period, and only 61 to 77% of the Hf and Zr that could have eight bonds keep them. That can halve its permittivity. The other methods are in a less distorted form. In r²SCAN+rVV10 the tetragonal cell would deform if it were wholly free, so its permittivity is only that of a held cell. The other methods weren't tested for that. The tetragonal phase's ions don't respond linearly to fields of ±1 MV/cm in r²SCAN+rVV10, so its linear values may hold only for much smaller ones.", "PBEsol": 80.1, "LDA": 61.2, "HSE06": 65.1}, {"member": "ZrO2", "r²SCAN+rVV10": 57.5, "r²SCAN": 85.9, "PBEsol": 58.3, "LDA": 42.5, "HSE06": 272.6}]}, {"quantity": "the monoclinic phase's mean static permittivity", "methods_and_checks": ["DFT, for one domain at 0 K, from structures that the learned potential PET-MAD proposed. Each functional has its own relaxations. Against measurements, the static permittivity of stress-free cells in r²SCAN+rVV10 had errors of −31 to +145% (8 values) in HfO2 and its alloys and −11 to +27% (6 values) in ZrO2 and its alloys."], "members": [{"member": "Hf0.5Zr0.5O2", "r²SCAN+rVV10": 18.9, "r²SCAN": 19.3, "PBEsol": 19.8, "LDA": 18.8, "HSE06": 18.5}, {"member": "HfO2", "r²SCAN+rVV10": 17.6, "r²SCAN": 18.0, "PBEsol": 18.6, "LDA": 17.8, "HSE06": 17.3}, {"member": "ZrO2", "r²SCAN+rVV10": 20.1, "r²SCAN": 20.5, "PBEsol": 20.9, "LDA": 19.8, "HSE06": 19.6}], "agreement": {"margin": 0.2, "all methods": {"on_each_member's_sign": {"agree": 3, "disagree": 0}, "on_each_pair's_order": {"agree": 3, "disagree": 0}}, "r²SCAN against r²SCAN+rVV10": {"on_each_member's_sign": {"agree": 3, "disagree": 0}, "on_each_pair's_order": {"agree": 3, "disagree": 0}, "mean_difference": 0.4, "mean_absolute_difference_as_percent_of_the_mean_size": 2.1, "mean_absolute_difference_in_changes_between_members_as_percent_of_their_mean_size": 0.0}, "PBEsol against r²SCAN+rVV10": {"on_each_member's_sign": {"agree": 3, "disagree": 0}, "on_each_pair's_order": {"agree": 3, "disagree": 0}, "mean_difference": 0.9, "mean_absolute_difference_as_percent_of_the_mean_size": 4.8, "mean_absolute_difference_in_changes_between_members_as_percent_of_their_mean_size": 8.0}, "LDA against r²SCAN+rVV10": {"on_each_member's_sign": {"agree": 3, "disagree": 0}, "on_each_pair's_order": {"agree": 3, "disagree": 0}, "mean_difference": -0.0667, "mean_absolute_difference_as_percent_of_the_mean_size": 1.1, "mean_absolute_difference_in_changes_between_members_as_percent_of_their_mean_size": 20.0}, "HSE06 against r²SCAN+rVV10": {"on_each_member's_sign": {"agree": 3, "disagree": 0}, "on_each_pair's_order": {"agree": 3, "disagree": 0}, "mean_difference": -0.4, "mean_absolute_difference_as_percent_of_the_mean_size": 2.1, "mean_absolute_difference_in_changes_between_members_as_percent_of_their_mean_size": 8.0}}}]}